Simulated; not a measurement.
{"formula": "K2PtCl4F2", "space_group": "I4/mmm", "property": "band gap", "method": {"name": "HSE06, without phonons or spin–orbit coupling, but for the values that name the coupling", "program": "dft", "known_error": "We have no test on such crystals, and in our tests on nine compounds of Pd, Pt or Ir without moments, none an oxide, fluoride or chloride, HSE06 missed the measured gap by 0.3 eV on average, either way."}, "notes": ["If this gap lies between the filled and the empty d levels of Pt, excitations within that shell can absorb light far below it.", "The change that spin–orbit coupling makes to the gap is from HSE06 made self-consistent with it.", "Coordinates of k are in the reciprocal axes of the conventional cell."], "values": {"band_gap_eV": 3.34, "gap_type": "direct", "valence_top_at": "zone-boundary point k = (0.5, 0.5, 0)", "conduction_bottom_at": "zone-boundary point k = (0.5, 0.5, 0)", "least_direct_gap_eV": 3.34, "band_gap_with_spin_orbit_eV": 3.19, "least_direct_gap_with_spin_orbit_eV": 3.19}, "structure": {"cell": {"a": 6.786, "c": 9.093}, "sites": [["K", "4d", 0, 0.5, 0.25], ["Pt", "2a", 0, 0, 0], ["Cl", "8h", 0.2416, 0.2416, 0], ["F", "4e", 0, 0, 0.2156]], "relaxed_in": "r²SCAN", "starting_structure": "a calculated one from the Alexandria database"}, "ground_state": {"method": "r²SCAN", "program": "dft", "energy_above_hull_meV_per_atom": 35, "band_gap_eV": 2.12, "band_gap_with_spin_orbit_eV": 1.98, "magnetic_order": "none"}, "run_times": {"this_property": ["HSE06 single point with band energies (9 atoms, 75 k-points, bands at 4 k-points): 17 s on 16 vCPUs (Intel Xeon).", "HSE06 single point (9 atoms, 16 k-points): 7 s on 16 vCPUs (Intel Xeon).", "HSE06+SOC single point (9 atoms, 16 k-points): 24 s on 16 vCPUs (Intel Xeon).", "Together these used 13 vCPU-minutes."]}}